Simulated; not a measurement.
{"material": "amorphous Hf₅₉Zr₃₄Si₇ oxide", "family": "amorphous high-κ oxides", "design": {"base": "Hf", "second": "Zr", "second_percent": 34, "third": "Si", "third_percent": 7, "fourth": null, "fourth_percent": 0, "nitrogen": 0}, "nominal_atomic_percent": {"Hf": 19.67, "O": 66.67, "Si": 2.33, "Zr": 11.33}, "method": "One cell of this glass, which learned potentials quenched from the melt and DFT then relaxed. One cell's values scatter about the glass's. Springs kept the hot anions from pairing. So fast a quench leaves more disorder than a real glass has, and the composition may really crystallise or unmix. VASP then calculated the cells in r²SCAN+rVV10 at one k-point, without spin. A cell counts as relaxed if no force is over 0.15 eV/Å. A learned potential proposes how the ions follow a strain or a field, and directions in which it slides are pinned. That can leave one cell's modulus a fifth too high. The moduli are Voigt's averages, an upper bound. Neighbours are counted within 1.32 times the cation's usual distance to its three nearest anions, and their means are over the cations. The mean bond length averages each kind of bond's median. The formation energy is from the elements' crystals and molecules, whose runs had their own cutoff and k-meshes, with no correction. The electrons' responses are plain r²SCAN's. The spectrum is of independent electrons on a finer mesh, with the empty bands raised by HSE06's shift. Tauc's line is fitted where α is 30,000 to 200,000 per cm, and no gap is given where it ends well below the cells' lowest transitions. The index is at 633 nm, from ε∞ in a finite field, with that spectrum's dispersion.", "check_against_measurements": {"summary": "Against measurements on dense films and bulk glasses of oxides and oxynitrides, this method's mean error, and its root-mean-square error in a change, were: density 1% low and 5% (45 cases); Young's modulus 18% low and 21% (29 cases); index 1% high and 3% (34 cases); dielectric constant κ 3% low and 37% (76 cases); Tauc gap 13% low and 23% (31 cases, and 1 with no value). Over amorphous materials of all sorts, they were 1% high and 2% for 50 bond lengths, and 1% high and 13% for 53 coordination numbers. No formation energy or thermal conductivity was compared.", "properties": {"density": {"bar": "met", "least_change_taken_as_resolved": "12%"}, "Young's modulus": {"bar": "missed, with an error in a change of 21% (23% among films), against a bar of 11% and 64% for predicting no change", "least_change_taken_as_resolved": "26%"}, "refractive index": {"bar": "missed, with an error in a change of 4.1% among films, against a bar of 3.5% and 19% for predicting no change", "least_change_taken_as_resolved": "7%"}, "dielectric constant κ": {"bar": "missed, with an error in a change of 37% (45% among films), against a bar of 15% and 90% for predicting no change", "least_change_taken_as_resolved": "57%"}, "Tauc gap": {"bar": "missed, with an error in a change of 23%, against a bar of 9% and 39% for predicting no change", "least_change_taken_as_resolved": "26%"}, "mean bond length": {"bar": "missed, with an error in a change of 2.7% among films, against a bar of 2% and 22% for predicting no change", "least_change_taken_as_resolved": "4%"}, "mean coordination number": {"bar": "missed, with an error in a change of 13% (15% among films), against a bar of 10% and 69% for predicting no change", "least_change_taken_as_resolved": "17%"}}}, "known_limit": "In the comparison with measurements, five of nine films with much La or Zr had a calculated κ of 1.6 to 1.8 times the measured one, though two of LaLuO₃ had a third too little. So a rise in κ that comes from adding either may not be real.", "atoms_in_the_cell": {"Hf": 20, "O": 68, "Si": 2, "Zr": 12}, "density_g_per_cm3": 7.551, "youngs_modulus_gpa": 113.12, "mean_coordination": 6.235, "mean_bond_length_angstrom": 2.091, "formation_energy_ev_per_atom": -3.635, "static_dielectric_constant": 19.044, "refractive_index": 2.09, "tauc_gap_ev": 5.21, "bulk_modulus_gpa": 111.379, "shear_modulus_gpa": 42.503, "electronic_dielectric_constant": 4.235, "hse06_gap_between_levels_at_gamma_ev": 5.057, "failures": [], "structure_from_the_learned_potential": {"cubic_cell_side_angstrom": 10.859, "positions_angstrom": {"Hf": [[6.347, 5.567, 2.61], [10.522, 4.447, 7.2], [7.535, 2.294, 6.774], [2.288, 2.387, 6.894], [4.922, 8.582, 8.239], [4.849, 10.717, 2.877], [4.69, 8.022, 4.721], [6.963, 3.631, 10.573], [2.401, 0.448, 0.91], [10.517, 2.54, 1.058], [2.261, 6.847, 7.625], [10.366, 2.072, 4.287], [4.42, 2.756, 4.772], [5.104, 4.332, 7.583], [8.875, 9.593, 7.157], [1.949, 3.441, 10.038], [4.118, 5.827, 10.162], [0.273, 6.299, 10.286], [2.458, 5.56, 4.685], [9.988, 5.403, 3.546]], "O": [[8.454, 2.226, 4.966], [2.796, 1.533, 5.066], [8.398, 7.646, 7.14], [1.164, 5.685, 6.405], [10.831, 3.606, 3.021], [3.943, 9.946, 4.672], [6.732, 0.757, 2.005], [6.921, 1.214, 10.223], [1.854, 2.532, 1.102], [8.996, 0.323, 0.409], [9.814, 5.675, 8.628], [5.409, 3.698, 3.172], [6.041, 6.485, 4.405], [9.142, 2.915, 7.762], [2.972, 4.727, 0.562], [9.44, 7.772, 10.722], [4.262, 2.017, 7.336], [3.339, 6.968, 5.805], [4.228, 6.33, 8.073], [7.164, 9.515, 0.447], [5.987, 5.148, 9.475], [1.717, 0.468, 7.217], [9.801, 5.999, 1.658], [5.153, 6.202, 1.075], [10.548, 8.933, 2.377], [9.94, 10.22, 8.984], [5.709, 8.38, 6.41], [1.361, 8.708, 4.536], [7.949, 4.985, 3.758], [10.787, 9.432, 6.578], [6.031, 3.395, 5.88], [7.954, 0.542, 7.62], [0.331, 0.278, 4.404], [7.41, 7.181, 1.766], [3.657, 1.412, 2.395], [4.112, 7.888, 10.176], [6.945, 5.451, 7.148], [1.156, 3.41, 8.177], [0.181, 1.81, 9.976], [3.398, 6.912, 3.332], [5.756, 1.283, 4.211], [0.502, 2.958, 5.779], [3.026, 3.941, 3.628], [0.732, 7.761, 8.713], [5.434, 8.756, 2.839], [4.605, 10.319, 0.828], [2.014, 5.699, 9.346], [0.305, 4.342, 0.035], [9.429, 5.037, 5.654], [5.052, 10.463, 8.713], [3.78, 3.861, 9.055], [8.589, 9.932, 5.253], [8.07, 5.598, 10.638], [2.836, 8.859, 7.581], [1.245, 7.438, 0.731], [6.433, 2.894, 8.472], [8.858, 2.892, 10.653], [9.125, 1.927, 2.541], [6.568, 7.929, 9.288], [9.269, 7.298, 4.373], [0.923, 6.246, 3.618], [1.395, 9.972, 10.441], [3.461, 4.131, 6.136], [2.99, 1.452, 9.983], [0.429, 0.55, 1.484], [5.154, 2.91, 0.299], [2.631, 9.779, 2.304], [7.264, 3.916, 1.658]], "Si": [[8.626, 6.717, 0.834], [7.354, 0.223, 0.586]], "Zr": [[10.455, 9.718, 0.539], [7.266, 2.432, 3.177], [7.8, 6.365, 5.508], [5.534, 8.43, 0.754], [2.067, 10.448, 5.341], [9.23, 1.391, 9.309], [1.091, 9.72, 8.44], [3.721, 3.36, 1.776], [4.876, 1.476, 9.259], [7.731, 6.424, 8.755], [1.809, 7.971, 2.558], [10.19, 9.12, 4.386]]}}, "structure_relaxed_by_dft": {"cubic_cell_side_angstrom": 10.85, "positions_angstrom": {"Hf": [[6.332, 5.554, 2.607], [10.507, 4.432, 7.192], [7.514, 2.294, 6.772], [2.281, 2.383, 6.884], [4.9, 8.58, 8.228], [4.859, 10.709, 2.876], [4.689, 8.009, 4.715], [6.958, 3.635, 10.561], [2.404, 0.447, 0.903], [10.509, 2.535, 1.056], [2.258, 6.834, 7.619], [10.354, 2.061, 4.281], [4.411, 2.751, 4.768], [5.098, 4.335, 7.57], [8.858, 9.582, 7.165], [1.947, 3.433, 10.027], [4.112, 5.811, 10.155], [0.266, 6.286, 10.273], [2.451, 5.552, 4.688], [9.981, 5.396, 3.534]], "O": [[8.455, 2.222, 4.975], [2.794, 1.529, 5.06], [8.382, 7.636, 7.14], [1.164, 5.673, 6.403], [10.828, 3.601, 3.018], [3.958, 9.938, 4.671], [6.734, 0.766, 2.011], [6.904, 1.217, 10.221], [1.857, 2.523, 1.099], [8.997, 0.339, 0.408], [9.81, 5.669, 8.618], [5.4, 3.702, 3.173], [6.045, 6.482, 4.398], [9.142, 2.905, 7.739], [2.954, 4.719, 0.563], [9.417, 7.767, 10.699], [4.273, 2.043, 7.317], [3.337, 6.963, 5.805], [4.228, 6.328, 8.064], [7.17, 9.509, 0.465], [5.979, 5.151, 9.46], [1.725, 0.463, 7.208], [9.795, 5.991, 1.644], [5.147, 6.19, 1.069], [10.53, 8.93, 2.384], [9.927, 10.208, 8.97], [5.705, 8.363, 6.411], [1.36, 8.693, 4.53], [7.936, 4.959, 3.752], [10.773, 9.407, 6.58], [6.026, 3.401, 5.869], [7.955, 0.547, 7.617], [0.328, 0.27, 4.414], [7.397, 7.169, 1.767], [3.666, 1.409, 2.385], [4.095, 7.879, 10.161], [6.962, 5.419, 7.15], [1.159, 3.418, 8.166], [0.192, 1.804, 9.96], [3.399, 6.899, 3.337], [5.75, 1.286, 4.22], [0.51, 2.952, 5.768], [3.016, 3.933, 3.629], [0.74, 7.755, 8.712], [5.423, 8.744, 2.828], [4.603, 10.312, 0.818], [2.012, 5.691, 9.343], [0.299, 4.331, 0.033], [9.44, 5.023, 5.627], [5.049, 10.467, 8.685], [3.779, 3.858, 9.043], [8.574, 9.932, 5.26], [8.059, 5.591, 10.63], [2.84, 8.854, 7.572], [1.212, 7.458, 0.727], [6.433, 2.901, 8.472], [8.852, 2.89, 10.638], [9.116, 1.937, 2.542], [6.542, 7.931, 9.301], [9.256, 7.28, 4.366], [0.924, 6.239, 3.608], [1.396, 9.968, 10.435], [3.454, 4.132, 6.129], [2.98, 1.454, 9.963], [0.433, 0.553, 1.487], [5.143, 2.924, 0.292], [2.632, 9.778, 2.315], [7.255, 3.914, 1.652]], "Si": [[8.614, 6.717, 0.833], [7.354, 0.23, 0.591]], "Zr": [[10.448, 9.703, 0.549], [7.264, 2.446, 3.194], [7.796, 6.337, 5.502], [5.53, 8.42, 0.737], [2.079, 10.431, 5.329], [9.227, 1.393, 9.294], [1.089, 9.718, 8.431], [3.712, 3.36, 1.78], [4.875, 1.488, 9.252], [7.717, 6.431, 8.753], [1.807, 7.963, 2.557], [10.175, 9.108, 4.4]]}}, "run_times": ["melt and quench on the learned potential PET-MAD-S 1.6 (with VASP's single points, to correct its pressure), 6 runs (99 to 102 atoms): 5,797 to 8,601 s each on 4 vCPUs (AMD EPYC).", "r²SCAN+rVV10 relaxation in VASP, 6 runs (99 to 102 atoms): 401 to 3,343 s each on 16 vCPUs (AMD EPYC, Intel Xeon).", "r²SCAN response to a field in VASP, 4 runs (99 to 102 atoms): 1,410 to 2,290 s each on 16 vCPUs (AMD EPYC, Intel Xeon).", "r²SCAN+rVV10 force constants in VASP, 4 runs (99 to 102 atoms): 709 to 990 s each on 16 vCPUs (AMD EPYC).", "r²SCAN+rVV10 elastic constants in VASP, 6 runs (99 to 102 atoms): 819 to 1,425 s each on 16 vCPUs (AMD EPYC, Intel Xeon).", "HSE06 levels in VASP, 4 runs (99 to 102 atoms): 185 to 441 s each on 16 vCPUs (AMD EPYC).", "r²SCAN optical spectrum in VASP, 4 runs (99 to 102 atoms): 811 to 1,499 s each on 16 vCPUs (AMD EPYC)."]}